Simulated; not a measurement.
{"formula": "MgCr2O4", "space_group": "Fd-3m", "property": "relaxed structure and ground state", "method": {"name": "MS2", "program": "VASP 6.6.1", "in_general": "The crystal is relaxed with density functional theory in VASP, a plane-wave PAW code, using MS2, a meta-GGA functional, with spin. DFT starts from a learned potential's guess (PET-MAD or PET-OMat) where that lies near the starting structure, and from the starting structure too where the guess goes far. A few collinear magnetic orders are tried wherever a moment survives, and the relaxation keeps the starting symmetry unless such an order lowers it. All this is at 0 K, for perfectly ordered crystals, without zero-point energy, spin–orbit coupling, a Hubbard U or long-range dispersion forces. VASP gives the energies, forces and stresses, and our own optimiser moves the atoms and the cell, with the stress corrected for the finite cutoff. In our tests, runs on one structure settled in states up to 0.17 eV per atom apart, and volumes were up to 8% too small."}, "structure": {"origin_choice": 2, "cell": {"a": 8.328}, "sites": [["Mg", "8a", 0.125, 0.125, 0.125], ["Cr", "16d", 0.5, 0.5, 0.5], ["O", "32e", 0.2609, 0.2609, 0.2609]], "relaxed_in": "MS2", "starting_structure": "a measured one from the Crystallography Open Database", "before_relaxation": {"space_group": "Fd-3m", "origin_choice": 2, "cell": {"a": 8.327}, "sites": [["Mg", "8a", 0.125, 0.125, 0.125], ["Cr", "16d", 0.5, 0.5, 0.5], ["O", "32e", 0.2589, 0.2589, 0.2589]]}}, "values": {"volume_Å3_per_atom": 10.31, "density_g_per_cm3": 4.42, "formation_energy_eV_per_atom": -2.538, "band_gap_eV": 3.04, "least_direct_gap_eV": 3.04, "magnetic_order": "antiferromagnetic", "net_spin_moment_μB_per_formula_unit": 0.0, "largest_atomic_spin_moment_μB": 2.37}, "measured": ["Measured at an unlisted temperature: a = 8.329 Å (Tarantino et al., IUCrJ, 2016; COD 1543900). The relaxed volume is the same. In the measured cell, the relaxed fractional coordinates put every atom within 0.01 Å of its measured place.", "The calculation began from the structure of COD 1533115 (Ehrenberg et al., Powder Diffraction 17, 230, 2002)."], "notes_on_the_results": {"notes": ["Relaxed MgCr₂O₄: space group Fd-3m, 14 atoms in the primitive cell, 10.31 Å³ per atom, 4.42 g/cm³", "Neighbours: Mg has 4 O at 1.96 Å [MgO₄ tetrahedron]. Cr has 6 O at 2.00 Å [CrO₆ octahedron, angles 85 to 95°]. O has 1 Mg at 1.96 Å and 3 Cr at 2.00 Å. The shortest Cr–Cr distance is 2.94 Å, Mg–Cr 3.45 Å and Mg–Mg 3.61 Å.", "Formation energy: −2.538 eV per atom, from hcp Mg (space group P6_3/mmc), antiferromagnetic bcc Cr (space group Im-3m) and O₂ molecules.", "Magnetism: antiferromagnetic, with no net moment. Spins are opposed in 2/3 of the Cr–Cr pairs at 2.94 Å. The spins form (210) layers 0.9 Å apart, two up and two down. The moments within atomic spheres, whose radii are about 0.4 of each atom's shortest bond and so grow with it, are Cr ±2.37 μB.", "This is the lowest state found from six collinear starts. On the structure relaxed from parallel spins, rougher runs with fewer k-points give the states these energies in meV per Cr, by the share of Cr–Cr pairs that are opposed: this order (2/3 at 2.95 Å and 1/3 at 5.11 Å), −46; 2/3 at 2.95 Å and 2/3 at 5.11 Å, −43; half at 2.95 Å and half at 5.11 Å, −34; 1/3 at 2.95 Å and 2/3 at 5.11 Å, −24; parallel, 0. With each relaxed and with the full k-points, this state lies 51 meV per Cr below parallel spins. The list leaves out the state without moments, which lies at +2055.", "This order strains the crystal by up to 0.5% and shifts atoms by up to 0.01 Å, which is averaged out in the structure above.", "Band gap (MS2): 3.04 eV, direct. That is in the zone of the magnetic cell, which is twice as large as the crystal's primitive cell and folds its bands."]}, "run_times": {"this_calculation": ["The learned potential PET-OMat, first guess at the structure, which DFT may not use (14 atoms): 10 s on 4 vCPUs (Intel Xeon).", "VASP, MS2 single point, 9 runs: from 2.0 min (14 atoms, 3×3×3 k-mesh, light settings) to 14 min (28 atoms, 32 k-points, spin-polarised, light settings) on 4 vCPUs, summing to 63 min.", "VASP, MS2 single point (28 atoms, 64 k-points, spin-polarised): 10 min on 16 vCPUs (Intel Xeon).", "The learned potential PET-OMat, finite-difference Hessian to precondition DFT's relaxation, 2 runs: 8 s (14 atoms) and 10 s (28 atoms) on 4 vCPUs (Intel Xeon).", "VASP, MS2 relaxation, 2 runs (3×3×3 k-mesh, spin-polarised): 8.7 min (14 atoms, 3 steps) and 14 min (28 atoms, 4 steps) on 16 vCPUs.", "VASP, MS2 single point with band energies (28 atoms, 64 k-points, bands at 106 k-points, spin-polarised): 44 min on 16 vCPUs (Intel Xeon).", "Together these used 24 vCPU-hours."]}}